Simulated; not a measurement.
{"material": "ZnO with Na on 25% of the cation sites and Al on 25% of the cation sites, stress-free", "wanted": "its permittivity, stiffness and piezoelectric constants", "series": ["ZnO with 12 Na on cation sites and 12 X on cation sites, in a cell of 48 formula units, stress-free: the element X changes", "ZnO with n Na on cation sites and n Al on cation sites, in a cell of 48 formula units, stress-free: the number n changes"], "method": "Plane-wave PAW DFT in our DFT code, at 0 K, in a neutral periodic cell of 48 formula units, Zn24Na12Al12O48, with a smooth cutoff centred at 570 eV (510 in HSE06). Structures were searched with the learned potential PET-MAD, and relaxed on the forces of r²SCAN+rVV10. The cations are in one fixed quasi-random arrangement. The cell's a and c are relaxed, and it keeps its hexagonal shape. Values in r²SCAN, PBEsol, LDA and HSE06 are each relaxed again in that functional, on its own lattice. Gaps are between the last filled and the first empty level on four k-points that include Γ, after a search for lower electronic states. Optical permittivities and Born charges are by perturbation theory, on k-points that our DFT code refines. The ions' harmonic response, the stiffness and the Berry phases are by finite differences on a shifted 2×2×2 k-mesh, and in HSE06 on those four points.", "definitions": "Permittivities are relative and at fixed strain, stiffnesses are at fixed field, and piezoelectric constants are the proper ones. All are those of one domain, with no part from moving walls, hopping defects or a change of phase. Axis 3 is c, from a cation to the anion that it bonds along c, and the tensors are averaged about it. d33f = e33/C33 and e31f = e31 − e33·C13/C33 are a clamped film's, kt² = e33²/(e33² + ε₀·ε33·C33), and the sound speed is the longitudinal one at open circuit. The effective polar frequency is that at which one vibration with all the Born charges' strength would give the ions' part of the permittivity. The shifts are means along axis 3, for a field or a strain along it, and linearity is tested only there. Coordinations are Hoppe's effective ones.", "known_errors": ["Mean errors of r²SCAN+rVV10 against measurements at room temperature, with marks that were set beforehand: undoped wurtzites' stiffness, 5% on 15 values (mark 10%); undoped wurtzites' piezoelectric constants, 17% on 6 values (mark 20%); undoped wurtzites' static permittivity, 8% on 5 values (mark 15%); d33 in wurtzite alloys other than AlScN, 57% on 4 values (mark 30%), which misses; their gain in d33, 37% on 6 changes with doping (mark 50%); wurtzites' optical permittivity, 12% on 11 values (mark 10%) and 37% on 5 changes with doping (mark 50%), which misses.", "For ZnO and its alloys alone, the sizes were off by these amounts: static permittivity +12 to +18% (2 values); constants e +9 to +43% (3 values); constants d +71 to +122% (2 values); stiffness −19 to +14% (5 values); optical permittivity +13 to +20% (7 values).", "Most alloys' measured values are films' or resonators', and laboratories differ by up to about half, so that error may not all be the method's. Strained films, GaN's piezoelectric constants and hosts other than AlN, GaN and ZnO weren't checked against measurements.", "Against denser k-meshes, in three alloys, the semilocal permittivities, stiffnesses and e33 moved by 0.2% at most, and the shears' e by under 2%.", "In 8 polar cells VASP, along our DFT code's patterns of shifts, differed on average by 12.6% in the ions' part of ε33, 1.2% in e33 and 0.3% in C33.", "In 12 nitride alloys, the standard deviation between two or three quasi-random arrangements was 0 to 8% in e33, 1 to 12% in d33f and 0 to 5% in ε33."], "phases": {"wurtzite": {"static_permittivity_33": {"r²SCAN+rVV10": 8.62, "r²SCAN": 8.72, "PBEsol": 9.49, "LDA": 8.97, "HSE06": 8.67}, "static_permittivity_11": {"r²SCAN+rVV10": 8.25, "r²SCAN": 8.5, "PBEsol": 9.13, "LDA": 8.49, "HSE06": 8.7}, "optical_permittivity_33": {"r²SCAN+rVV10": 3.48, "r²SCAN": 3.45, "PBEsol": 3.93, "LDA": 3.86, "HSE06": 3.14}, "optical_permittivity_11": {"r²SCAN+rVV10": 3.43, "r²SCAN": 3.4, "PBEsol": 3.87, "LDA": 3.79, "HSE06": 3.1}, "e33_C_per_m2": {"r²SCAN+rVV10": 1.33, "r²SCAN": 1.26, "PBEsol": 1.25, "LDA": 1.36, "HSE06": 1.37}, "e31_C_per_m2": {"r²SCAN+rVV10": -0.48, "r²SCAN": -0.43, "PBEsol": -0.43, "LDA": -0.49, "HSE06": -0.17}, "e15_C_per_m2": {"r²SCAN+rVV10": -0.42, "r²SCAN": -0.37, "PBEsol": -0.37, "LDA": -0.44, "HSE06": -0.22}, "d33_pm_per_V": {"r²SCAN+rVV10": 16.7, "r²SCAN": 14.9, "PBEsol": 15.5, "LDA": 16.6, "HSE06": 13.9}, "d31_pm_per_V": {"r²SCAN+rVV10": -7.4, "r²SCAN": -6.6, "PBEsol": -6.9, "LDA": -7.4, "HSE06": -5.0}, "d15_pm_per_V": {"r²SCAN+rVV10": -11.4, "r²SCAN": -9.7, "PBEsol": -10.5, "LDA": -11.7, "HSE06": -5.6}, "d33f_pm_per_V": {"r²SCAN+rVV10": 8.58, "r²SCAN": 8.16, "PBEsol": 8.42, "LDA": 8.47, "HSE06": 9.51}, "e31f_C_per_m2": {"r²SCAN+rVV10": -1.2, "r²SCAN": -1.08, "PBEsol": -1.07, "LDA": -1.23, "HSE06": -0.77}, "thickness_coupling_kt2_percent": {"r²SCAN+rVV10": 13.0, "r²SCAN": 11.7, "PBEsol": 11.1, "LDA": 12.7, "HSE06": 14.5}, "C33_GPa": {"r²SCAN+rVV10": 154, "r²SCAN": 154, "PBEsol": 148, "LDA": 161, "HSE06": 144}, "C11_GPa": {"r²SCAN+rVV10": 161, "r²SCAN": 157, "PBEsol": 150, "LDA": 165, "HSE06": 142}, "C12_GPa": {"r²SCAN+rVV10": 93, "r²SCAN": 87, "PBEsol": 83, "LDA": 96, "HSE06": 68}, "C13_GPa": {"r²SCAN+rVV10": 84, "r²SCAN": 79, "PBEsol": 76, "LDA": 87, "HSE06": 64}, "C44_GPa": {"r²SCAN+rVV10": 37, "r²SCAN": 38, "PBEsol": 36, "LDA": 37, "HSE06": 39}, "sound_speed_along_c_km_per_s": {"r²SCAN+rVV10": 6.45, "r²SCAN": 6.43, "PBEsol": 6.29, "LDA": 6.48, "HSE06": 6.37}, "gap_eV": {"r²SCAN+rVV10": 1.13, "r²SCAN": 1.13, "PBEsol": 0.63, "LDA": 0.74, "HSE06": 2.11}, "lattice_constants_A": {"r²SCAN+rVV10": [3.268, 5.157], "r²SCAN": [3.279, 5.176], "PBEsol": [3.28, 5.184], "LDA": [3.235, 5.115], "HSE06": [3.301, 5.19]}, "what_explains_them_in_r²SCAN+rVV10": {"c_over_a": 1.578, "mean_u": 0.3843, "least_and_most_buckling_of_a_column_A": [0.36, 0.82], "volume_per_cation_site_A3": 23.85, "density_g_per_cm3": 4.26, "by_element": {"Zn": {"coordination": 3.7, "bond_A": 1.961, "bader_charge_e": 1.28, "born_charge_11_33_e": [1.98, 2.05], "shift_against_O_pm_per_MV_per_cm": 0.45, "shift_against_O_pm_per_percent_of_strain": 1.34}, "Na": {"coordination": 4.0, "bond_A": 2.204, "bader_charge_e": 0.86, "born_charge_11_33_e": [1.0, 1.04], "shift_against_O_pm_per_MV_per_cm": 0.24, "shift_against_O_pm_per_percent_of_strain": 2.23}, "Al": {"coordination": 3.7, "bond_A": 1.774, "bader_charge_e": 2.56, "born_charge_11_33_e": [2.6, 2.64], "shift_against_O_pm_per_MV_per_cm": 0.25, "shift_against_O_pm_per_percent_of_strain": 0.74}, "O": {"coordination": 3.0, "bond_A": 1.892, "bader_charge_e": -1.49, "born_charge_11_33_e": [-1.89, -1.94]}}, "largest_shear_stress_that_the_held_shape_leaves_GPa": 0.7, "effective_polar_frequency_11_33_per_cm": [379, 376], "ions'_part_of_the_permittivity_33": {"linear": 5.14, "between fields of ±1 MV/cm": 5.14}, "with_the_ions_clamped": {"e33_C_per_m2": -0.37, "C33_GPa": 288}, "ions'_part_of_e33_C_per_m2": {"linear": 1.69, "between strains of ±0.5%": 1.69}}}}, "changes": {"from": "ZnO, stress-free", "the wurtzite phase's static permittivity along c": {"r²SCAN+rVV10": -0.9, "r²SCAN": -0.93, "PBEsol": -1.37, "LDA": -1.14, "HSE06": -0.37, "methods_agree_on_the_sign": "yes"}, "the wurtzite phase's e33, in C/m²": {"r²SCAN+rVV10": 0.0, "r²SCAN": 0.0, "PBEsol": 0.0, "LDA": 0.04, "HSE06": 0.21, "methods_agree_on_the_sign": "too close to tell"}, "the wurtzite phase's d33 with its plane clamped, in pm/V": {"r²SCAN+rVV10": 2.63, "r²SCAN": 2.45, "PBEsol": 2.67, "LDA": 2.96, "HSE06": 4.21, "methods_agree_on_the_sign": "yes"}, "the wurtzite phase's thickness coupling kt², in %": {"r²SCAN+rVV10": 4.4, "r²SCAN": 3.9, "PBEsol": 4.2, "LDA": 5.2, "HSE06": 7.4, "methods_agree_on_the_sign": "yes"}, "the wurtzite phase's C33, in GPa": {"r²SCAN+rVV10": -69, "r²SCAN": -67, "PBEsol": -69, "LDA": -78, "HSE06": -75, "methods_agree_on_the_sign": "yes"}}, "r²SCAN+rVV10_structure_of_the_wurtzite_phase": {"cell_A": [[9.805, 0.0, 0.0], [0.0, 11.321, 0.0], [0.0, 0.0, 10.313]], "fractional_positions": {"Zn": "0.9968 0.9914 0.9950; 0.1767 0.2463 0.9944; 0.0041 0.0006 0.4886; 0.1671 0.2535 0.4958; 0.0049 0.1646 0.7454; 0.1653 0.4196 0.7463; 0.9882 0.6660 0.2477; 0.0016 0.4985 0.5090; 0.0001 0.6678 0.7536; 0.3249 0.1608 0.2404; 0.4947 0.4097 0.2484; 0.4949 0.2503 0.5030; 0.5032 0.9435 0.2574; 0.5076 0.9117 0.7574; 0.8406 0.2485 0.9921; 0.6648 0.0044 0.5001; 0.8398 0.2447 0.5073; 0.6680 0.1649 0.7539; 0.8323 0.4140 0.7487; 0.6727 0.4983 0.0038; 0.8247 0.9158 0.2582; 0.6626 0.4931 0.5095; 0.8342 0.7516 0.5031; 0.6695 0.6737 0.7561", "Na": "0.9994 0.1635 0.2338; 0.1614 0.4218 0.2464; 0.1646 0.9169 0.2275; 0.1581 0.9116 0.7523; 0.3362 0.9987 0.9651; 0.3273 0.0025 0.5037; 0.3438 0.1752 0.7416; 0.5050 0.4244 0.7658; 0.3269 0.4864 0.0058; 0.3355 0.6789 0.7575; 0.6729 0.0008 0.0022; 0.8336 0.7570 0.9981", "Al": "0.9976 0.4950 0.9990; 0.1706 0.7369 0.0137; 0.1527 0.7498 0.4988; 0.5115 0.2541 0.0090; 0.4966 0.7400 0.0067; 0.3373 0.6614 0.2506; 0.3306 0.4959 0.5064; 0.5035 0.7526 0.4979; 0.6726 0.1754 0.2544; 0.8264 0.4214 0.2517; 0.6602 0.6618 0.2573; 0.8366 0.9245 0.7397", "O": "0.9694 0.9839 0.1763; 0.1815 0.2512 0.1775; 0.0009 0.1685 0.4466; 0.1757 0.4359 0.4542; 0.9747 0.0045 0.6778; 0.1509 0.2610 0.6837; 0.0028 0.1646 0.9409; 0.1339 0.4149 0.9397; 0.9633 0.4992 0.1739; 0.1763 0.7129 0.1905; 0.0048 0.6673 0.4384; 0.1487 0.8912 0.4416; 0.9923 0.5049 0.6955; 0.1497 0.7332 0.6630; 0.0293 0.6462 0.9554; 0.1476 0.8799 0.9692; 0.3520 0.0037 0.1838; 0.5249 0.2471 0.1897; 0.3353 0.1893 0.4279; 0.4872 0.4345 0.4454; 0.3506 0.9880 0.7142; 0.5344 0.2570 0.6761; 0.3603 0.1980 0.9530; 0.5202 0.4049 0.9839; 0.3515 0.5153 0.2193; 0.5023 0.7245 0.1916; 0.3357 0.6758 0.4359; 0.5177 0.8948 0.4357; 0.3241 0.5015 0.6730; 0.5212 0.7494 0.6636; 0.3338 0.6813 0.9763; 0.5190 0.8768 0.9437; 0.6717 0.0250 0.2159; 0.8046 0.2744 0.1966; 0.6714 0.1736 0.4273; 0.8349 0.4235 0.4249; 0.6812 0.9954 0.6904; 0.8353 0.2520 0.6954; 0.6628 0.1882 0.9469; 0.8439 0.4272 0.9466; 0.6780 0.5093 0.2134; 0.8081 0.7380 0.2156; 0.6448 0.6681 0.4303; 0.8266 0.9129 0.4475; 0.6907 0.5174 0.6879; 0.8359 0.7658 0.6956; 0.6370 0.6566 0.9473; 0.8447 0.9242 0.9045"}}, "run_times": ["one phase's search with PET-MAD, and its r²SCAN+rVV10 relaxations in our DFT code, 2 runs (96 atoms): 91 to 253 s each on 8 vCPUs (Intel Xeon).", "r²SCAN+rVV10 relaxations and responses to fields and strains, for 1 phase, in our DFT code (96 atoms): 2,975 s on 16 vCPUs (AMD EPYC).", "the phases relaxed again in r²SCAN, in our DFT code, with steps from PET-MAD (96 atoms): 60 s on 8 vCPUs (Intel Xeon).", "r²SCAN relaxations and responses to fields and strains, for 1 phase, in our DFT code (96 atoms): 4,292 s on 16 vCPUs (Intel Xeon).", "the phases relaxed again in PBEsol, in our DFT code, with steps from PET-MAD (96 atoms): 115 s on 8 vCPUs (Intel Xeon).", "PBEsol relaxations and responses to fields and strains, for 1 phase, in our DFT code (96 atoms): 10,201 s on 16 vCPUs (Intel Xeon).", "the phases relaxed again in LDA, in our DFT code, with steps from PET-MAD (96 atoms): 66 s on 8 vCPUs (Intel Xeon).", "LDA relaxations and responses to fields and strains, for 1 phase, in our DFT code (96 atoms): 1,506 s on 16 vCPUs (AMD EPYC).", "HSE06 relaxations and responses to fields and strains, for 1 phase, in our DFT code (96 atoms): 244 s on one H100."]}